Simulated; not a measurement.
{"material": "amorphous Si₈₃Ge₁₇ oxide", "family": "silicate glasses and oxynitrides", "design": {"base": "Si", "second": "Ge", "second_percent": 17, "third": null, "third_percent": 0, "fourth": null, "fourth_percent": 0, "nitrogen": 0}, "nominal_atomic_percent": {"Ge": 5.67, "O": 66.67, "Si": 27.67}, "method": "The learned potential PET-MAD-S 1.6 cooled 6 melts of about 101 atoms (starting temperature 4200 to 4500 K) at 93 to 99 K/ps, with its pressure corrected to DFT's, to 45% of their starting temperature, and then to 300 K in a few ps. r²SCAN+rVV10 then relaxed each glass's atoms and volume at 0 K. Springs kept the hot anions from pairing. So fast a quench leaves more disorder than a real glass has, and the composition may really crystallise or unmix. VASP then calculated the cells in r²SCAN+rVV10 at one k-point, without spin. A cell counts as relaxed if no force is over 0.15 eV/Å. A learned potential proposes how the ions follow a strain or a field, and directions in which it slides are pinned. That can leave one cell's modulus a fifth too high. The moduli are Voigt's averages, an upper bound. Neighbours are counted within 1.32 times the cation's usual distance to its three nearest anions, and their means are over the cations. The mean bond length averages each kind of bond's median. The formation energy is from the elements' crystals and molecules, whose runs had their own cutoff and k-meshes, with no correction. The electrons' responses are plain r²SCAN's. The spectrum is of independent electrons on a finer mesh, with the empty bands raised by HSE06's shift. Tauc's line is fitted where α is 30,000 to 100,000 per cm, and no gap is given where it ends well below the cells' lowest transitions. The index is at 633 nm, from ε∞ in a finite field, with that spectrum's dispersion.", "check_against_measurements": {"summary": "Against measurements on dense films and bulk glasses of oxides and oxynitrides, this method's mean error, and its root-mean-square error in a change, were: density 1% low and 5% (45 cases); Young's modulus 18% low and 21% (29 cases); index 1% high and 3% (34 cases); dielectric constant κ 3% low and 37% (76 cases); Tauc gap 13% low and 23% (31 cases, and 1 with no value). Over amorphous materials of all sorts, they were 1% high and 2% for 50 bond lengths, and 1% high and 13% for 53 coordination numbers. No formation energy or thermal conductivity was compared.", "properties": {"density": {"bar": "met", "least_change_taken_as_resolved": "12%"}, "Young's modulus": {"bar": "missed, with an error in a change of 21% (23% among films), against a bar of 11% and 64% for predicting no change", "least_change_taken_as_resolved": "26%"}, "refractive index": {"bar": "missed, with an error in a change of 4.1% among films, against a bar of 3.5% and 19% for predicting no change", "least_change_taken_as_resolved": "7%"}, "dielectric constant κ": {"bar": "missed, with an error in a change of 37% (45% among films), against a bar of 15% and 90% for predicting no change", "least_change_taken_as_resolved": "57%"}, "Tauc gap": {"bar": "missed, with an error in a change of 23%, against a bar of 9% and 39% for predicting no change", "least_change_taken_as_resolved": "26%"}, "mean bond length": {"bar": "missed, with an error in a change of 2.7% among films, against a bar of 2% and 22% for predicting no change", "least_change_taken_as_resolved": "4%"}, "mean coordination number": {"bar": "missed, with an error in a change of 13% (15% among films), against a bar of 10% and 69% for predicting no change", "least_change_taken_as_resolved": "17%"}}}, "density_g_per_cm3": {"mean": 2.572, "standard_error": 0.036, "cells": 6}, "youngs_modulus_gpa": {"mean": 66.213, "standard_error": 1.854, "cells": 6}, "refractive_index": {"mean": 1.506, "standard_error": 0.01, "cells": 4}, "static_dielectric_constant": {"mean": 4.291, "standard_error": 0.09, "cells": 4}, "tauc_gap_ev": {"mean": 6.466, "standard_error": 0.206, "cells": 4}, "mean_coordination": {"mean": 4.015, "standard_error": 0.007, "cells": 6}, "mean_bond_length_angstrom": {"mean": 1.643, "standard_error": 0.002, "cells": 6}, "formation_energy_ev_per_atom": {"mean": -2.748, "standard_error": 0.012, "cells": 6}, "reuss_lower_bound_on_youngs_modulus_gpa": 58.875, "neighbours": {"Ge": {"O": {"number": 4.059, "median_distance_angstrom": 1.748}}, "O": {"Ge": {"number": 0.342, "median_distance_angstrom": 1.748}, "Si": {"number": 1.666, "median_distance_angstrom": 1.621}}, "Si": {"O": {"number": 4.006, "median_distance_angstrom": 1.621}}}, "spectrum": {"note": "Near and below the gap it includes the defect states that so fast a quench leaves.", "photon_energy_ev": [5.5, 6.0, 6.5, 7.0, 7.5, 8.0, 8.5, 9.0, 9.5], "epsilon_2": [0.0, 0.001, 0.013, 0.09, 0.185, 0.385, 0.543, 0.594, 0.585]}, "notes_on_the_results": {"remarks": ["HSE06's highest filled and lowest empty levels at Γ, which may be a defect's, lie 5.02, 6.22, 6.37, 6.47 eV apart in the cells. It puts the six levels on each side of the gap 1.33 eV further apart, on average, than r²SCAN does.", "Tauc's line is fitted to the cells' mean r²SCAN spectrum of independent electrons, raised by that much, where α is 30,000 to 100,000 cm⁻¹. α first reaches 10,000 cm⁻¹ at 6.85 eV and 100,000 cm⁻¹ at 8.15 eV.", "The cells' own indices are 1.486, 1.526, 1.492, 1.519, and those cells' mean density is 2.565 g/cm³."]}, "run_times": ["melt and quench on the learned potential PET-MAD-S 1.6 (with VASP's single points, to correct its pressure), 6 runs (99 to 102 atoms): 3,957 to 9,775 s each on 4 vCPUs (AMD EPYC, Intel Xeon).", "r²SCAN+rVV10 relaxation in VASP, 6 runs (99 to 102 atoms): 420 to 980 s each on 16 vCPUs (AMD EPYC, Intel Xeon).", "r²SCAN response to a field in VASP, 4 runs (99 to 102 atoms): 1,135 to 2,369 s each on 16 vCPUs (AMD EPYC, Intel Xeon).", "r²SCAN+rVV10 force constants in VASP, 4 runs (99 to 102 atoms): 794 to 1,483 s each on 16 vCPUs (AMD EPYC, Intel Xeon).", "r²SCAN+rVV10 elastic constants in VASP, 6 runs (99 to 102 atoms): 1,588 to 2,518 s each on 16 vCPUs (AMD EPYC).", "HSE06 levels in VASP, 4 runs (99 to 102 atoms): 209 to 382 s each on 16 vCPUs (AMD EPYC).", "r²SCAN optical spectrum in VASP, 4 runs (99 to 102 atoms): 444 to 1,256 s each on 16 vCPUs (AMD EPYC, Intel Xeon).", "r²SCAN response to a field in VASP (again, by damped steps, as the Born charges had missed their sum rule), 2 runs (99 to 102 atoms): 1,109 to 1,747 s each on 16 vCPUs (AMD EPYC, Intel Xeon)."]}